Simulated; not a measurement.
{"formula": "CrF5", "space_group": "Pnma", "property": "a calculation that gave no result", "of": {"calculation": "magnetocrystalline anisotropy", "settings": {"functional": "r2SCAN", "self-consistent": false}}, "method": {"name": "magnetocrystalline anisotropy, for the crystal as relaxed in r²SCAN+U+rVV10 (U = 1 eV on Cr)", "program": "dft"}, "notes": ["The remaining notes are on the crystal's structure and ground state.", "In our tests on five chlorides and bromides, the gap in r²SCAN with a U was up to 1.5 eV too narrow. We have tested no fluoride, whose gap may be several eV too narrow.", "r²SCAN+U+rVV10 can choose the wrong magnetic order, or give one to a crystal that really has none."], "caution": "The crystal's structure or ground state is in some doubt; see the notes after the results.", "structure": {"cell": {"a": 5.31, "b": 7.984, "c": 7.598}, "sites": [["Cr", "4c", 0.2636, 0.25, 0.077], ["F", "4c", 0.0854, 0.25, 0.3012], ["F", "4c", 0.4272, 0.25, 0.8843], ["F", "4c", 0.4816, 0.25, 0.53], ["F", "8d", 0.2242, 0.5401, 0.614]], "relaxed_in": "r²SCAN+U+rVV10 (U = 1 eV on Cr)", "starting_structure": "a guess, made by putting other elements into another crystal's structure, and relaxing or resizing it with learned potentials"}, "ground_state": {"method": "r²SCAN+U+rVV10", "program": "dft", "energy_above_hull_meV_per_atom": 15, "magnetic_order": "antiferromagnetic", "kind_of_order_is_decided_in_this_method": false}, "notes_on_the_results": {"notes": ["The anisotropy is not settled, since the spins' response to spin–orbit coupling comes out unstable. An unstable response may be the method's fault, or the calculated collinear order may be no minimum.", "The remaining notes are on the crystal's structure and ground state.", "The crystal lies 15 meV per atom above another structure of this formula, one from the Materials Project in space group Pbcm.", "The magnetic order is undecided, since the lowest states are too close to rank with confidence.", "The gap depends on the order: in r²SCAN+U+rVV10 and on the same k-points, another state, with a net moment of 0.5 μB per formula unit, has a gap that is 0.07 eV narrower."]}, "run_times": {"this_calculation": ["r²SCAN single point with force-theorem magnetic anisotropy, stopped by an error, 3 runs (24 atoms, 45 k-points, spin-polarised): 68 to 99 s each on 16 vCPUs, summing to 4.3 min."]}}